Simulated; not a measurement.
{"property": "hyperfine couplings of a paramagnetic defect, as ESR and ENDOR would see them", "host": "rutile GeO₂", "formula": "GeO2", "defect": "N on a site of O next to a vacancy of O", "symbol": "N_O–v_O", "charge": 0, "spin_S": "1/2", "method": "Every coupling is calculated by DFT, and not measured, in the plane-wave PAW program VASP 6.6.1 (a patched build), with the tensors as in Szász, Hornos, Marsman and Gali (Phys. Rev. B 88, 075202). Each is under its method's name: the screened hybrid HSE06; DD-PBE0, an unscreened hybrid with a share of 1/ε∞ = 0.249 of exact exchange (with ε∞ from r²SCAN in our DFT code); the meta-GGA r²SCAN; or the GGA PBEsol. With less exact exchange a trapped carrier tends to spread further. The cell has 144 sites, on r²SCAN's lattice from our DFT code, with one mean-value k-point, a cutoff of 400 eV and the PAW files Ge_d_GW, N and O. The starting structure and the spin came from an earlier search over sites, shapes and spins, in r²SCAN and HSE06 in our DFT code. HSE06 relaxed it at that spin, aiming at forces under 0.05 eV/Å. Each method was then made self-consistent at that one structure and spin, from HSE06's orbitals. To show the one k-point's error, which is probably smaller in the hybrids, PBEsol was also run on a 2×2×2 Monkhorst–Pack mesh. The contact term includes VASP's perturbative term for the core's polarisation at N and O, which VASP finds with a GGA's potential in every method. It leaves out the frozen core's polarisation at Ge. The calculation is scalar-relativistic, with no spin–orbit coupling, and so has no g shift and no orbital term. It has no vibrations either. Nuclear spins, moments and abundances are from EasySpin's table, after Stone (IAEA INDC(NDS)-0658 and 0650).", "lab_check": "For nuclei other than transition-metal guests' own, the method passed its check against 73 measured couplings of 45 centres: HSE06's median error in a coupling's size was 7%, with 65 within 30%. DD-PBE0's was 7%, r²SCAN's 10% and PBEsol's 19%. HSE06's median error in 16 measured quadrupole couplings' sizes was 8%, and 58 of 71 centres had the point group of their source's model. Signs weren't checked, and many of the measured values were read from abstracts or from others' tables. Another 8 measured centres have no finished calculation.", "known_error": "In tests in HSE06 on a few centres, the largest coupling of the atom with the most spin changed by up to 7% in a cell twice as large (5 centres, in SiC, AlN, Si₃N₄ and HfO₂), by up to 3% with a higher cutoff and finer grids (9 centres), and by under 1% when relaxed further (10). In the first two of those tests, weaker couplings changed by up to 11% and 6%. All of those were at the Γ point. For five more centres in smaller cells of InGaZnO₄, In₂O₃ and ZnO, three of them at a mean-value point, the higher cutoff and finer grids changed none by over 4%. In narrower gaps the spin reaches further, and the errors are larger: for Se⁺ in Si, in PBEsol, 512 sites on a mesh changed the nearest Si's coupling by about 20%, and a weaker one by over a factor of two. Each PAW file was tested on a few small radicals or free ions, against all-electron X2C in PySCF in the same functional, with the coupling's operator by our own code. Each isotope below has VASP's error in a for the worst test with s-like spin, and for the worst with pure p or d spin, whose a comes from polarisation alone, where there was such a test. Those errors are percentages of the all-electron HSE06 value, and a positive one lies on the side away from zero. With p or d spin, much of r²SCAN's and PBEsol's difference from HSE06 in a is this error in the core's treatment, so b and the atoms' spins compare the functionals more fairly. The field gradients weren't tested in that way. Quadrupole couplings of B, Zn, Ga, Ge and In may be somewhat off. Searching 61 defects again, with three times the random moves, found a lower state at 7 of their 183 stable charges (4%).", "definitions": "Couplings are for H = S·A·I, with the state's whole spin S, and include the sign of the isotope's magnetic moment. The isotropic part a is the contact term. The axial part b is half of the dipolar principal value of largest size, so an axial tensor has a + 2b along its axis and a − b across it. At g = 2, 28.0 MHz splits a line by 1 mT. Vzz is the electric field gradient's principal value of largest size, and η is |Vxx − Vyy|/|Vzz|. In the methods other than HSE06, b and Vzz are from the principal values whose axes lie nearest to HSE06's. An atom's spin is the net spin, in electrons, of all the space that is nearer to it than to any other atom, so a vacancy's is shared among its neighbours. The parts by angular momentum are those within its PAW sphere, which misses much of a diffuse orbital and can take in some of a neighbour's. Places are in Å from the defect's middle. They and the axes are in the Cartesian frame of the primitive cell below. A small v is a vacancy.", "notes": ["In the search this charge was never the lowest, at any Fermi level in the gap, so it would be seen only out of equilibrium, as after light or irradiation."], "structure_in_HSE06": {"in_words": "One N lies on a 3-fold site of O, with 3 Ge at 1.80 to 1.88 Å. A 3-fold site of O is empty, 2.35 Å from the N.", "atoms_as_element_x_y_z_spin": ["N 0.83 -0.83 0.00 0.07", "Ge 0.10 -0.10 -1.48 0.14", "Ge 0.11 -0.10 1.48 0.14", "Ge 2.16 -2.16 0.00 0.02", "Ge -2.26 2.26 0.00 0.19"]}, "spin_on_all_atoms_by_element": {"HSE06": {"Ge": 0.55, "N": 0.07, "O": 0.37}, "DD-PBE0": {"Ge": 0.55, "N": 0.07, "O": 0.37}, "r²SCAN": {"Ge": 0.54, "N": 0.08, "O": 0.38}, "PBEsol": {"Ge": 0.51, "N": 0.07, "O": 0.42}, "PBEsol on the mesh": {"Ge": 0.51, "N": 0.07, "O": 0.42}}, "isotopes": {"¹⁴N": {"I": "1", "γ/2π_MHz/T": 3.078, "Q_barn": 0.02044, "natural_abundance_percent": 99.632, "tests_on_radicals": {"with s-like spin": {"all_electron_a_in_HSE06_MHz": 127, "VASP's_error_percent": {"HSE06": 2, "r²SCAN": 13, "PBEsol": 5}}, "with pure p spin": {"all_electron_a_in_HSE06_MHz": 26.2, "VASP's_error_percent": {"HSE06": 6, "r²SCAN": 67, "PBEsol": 22}}, "VASP's_error_in_b_in_HSE06_percent": 3}}, "⁷³Ge": {"I": "9/2", "γ/2π_MHz/T": -1.49, "Q_barn": -0.19, "natural_abundance_percent": 7.73, "tests_on_radicals": {"with s-like spin": {"all_electron_a_in_HSE06_MHz": -209, "VASP's_error_percent": {"HSE06": -3, "r²SCAN": -4, "PBEsol": 0}}, "with pure p spin": {"all_electron_a_in_HSE06_MHz": -60.2, "VASP's_error_percent": {"HSE06": -12, "r²SCAN": -18, "PBEsol": 1}}, "VASP's_error_in_b_in_HSE06_percent": -1}}, "¹⁷O": {"I": "5/2", "γ/2π_MHz/T": -5.774, "Q_barn": -0.0256, "natural_abundance_percent": 0.038, "tests_on_radicals": {"with s-like spin": {"all_electron_a_in_HSE06_MHz": -275, "VASP's_error_percent": {"HSE06": 3, "r²SCAN": 15, "PBEsol": 6}}, "with pure p spin": {"all_electron_a_in_HSE06_MHz": -58.8, "VASP's_error_percent": {"HSE06": 5, "r²SCAN": 69, "PBEsol": 19}}, "VASP's_error_in_b_in_HSE06_percent": 2}}}, "about_the_shells": "No symmetry was imposed on the runs. The approximate point group has those of the crystal's operations that keep the nearby atoms within 0.07 Å (0.2 Å in a flexible network, if its bonds match), and the main spins and their couplings within 15%, in HSE06 or on a mesh if one was run. Spins and tensors are averaged over it, since the supercell and its k-point often have less symmetry than the defect. Where they split like nuclei by more than that, the group found is too low. A shell is the nuclei of one element that lie about as far from the defect's middle and whose principal values match within about 5% of the largest, by symmetry or by chance. Its values are their mean, and its place, neighbours and axis are those of one of them. Only the defect's own atoms, those with the most spin and the most strongly coupled are given, and none that lies nearly as close to the defect's image in the next cell. The values are for one frozen structure, whose spin can be gathered on fewer atoms than ESR finds. A real centre that hops or tunnels between like distortions shows their average, and one on another of the host's sites may differ.", "approximate_point_group": "C2v", "shells": [{"nucleus": "¹⁴N", "count": 1, "role": "the defect's own", "place_Å": "0.83 -0.83 0.00", "from_the_nearest_atom_with_the_most_spin_Å": 4.37, "neighbours": "3 Ge at 1.80 to 1.88 Å", "spin_on_each_atom": {"HSE06": 0.075, "DD-PBE0": 0.075, "r²SCAN": 0.076, "PBEsol": 0.071, "PBEsol on the mesh": 0.069}, "spin_in_its_sphere_in_HSE06": {"s": 0.015, "p": 0.043}, "isotropic_a_MHz": {"HSE06": 46.1, "DD-PBE0": 46.1, "r²SCAN": 47.6, "PBEsol": 42.8, "PBEsol on the mesh": 43.3}, "core's_part_of_a_in_HSE06_MHz": -2.32, "axial_b_MHz": {"HSE06": 3.49, "DD-PBE0": 3.52, "r²SCAN": 3.71, "PBEsol": 3.23, "PBEsol on the mesh": 3.03}, "principal_values_in_HSE06_MHz": [53.0, 42.8, 42.4], "axis_of_b_in_HSE06": "0.71 -0.71 0.00", "quadrupole_coupling_eQVzz/h_MHz": {"HSE06": -5.38, "DD-PBE0": -5.39, "r²SCAN": -5.39, "PBEsol": -5.21, "PBEsol on the mesh": -5.17}, "η_in_HSE06": 0.09}, {"nucleus": "⁷³Ge", "count": 1, "role": "the one with the most spin in HSE06", "place_Å": "-2.26 2.26 0.00", "neighbours": "5 O at 1.83 to 1.87 Å", "spin_on_each_atom": {"HSE06": 0.194, "DD-PBE0": 0.193, "r²SCAN": 0.184, "PBEsol": 0.155, "PBEsol on the mesh": 0.159}, "spin_in_its_sphere_in_HSE06": {"s": 0.042, "p": 0.037, "d": 0.011}, "isotropic_a_MHz": {"HSE06": -148, "DD-PBE0": -148, "r²SCAN": -155, "PBEsol": -144, "PBEsol on the mesh": -150}, "axial_b_MHz": {"HSE06": -5.18, "DD-PBE0": -5.18, "r²SCAN": -5.03, "PBEsol": -3.95, "PBEsol on the mesh": -3.96}, "principal_values_in_HSE06_MHz": [-159, -143, -143], "axis_of_b_in_HSE06": "0.71 -0.71 0.00", "quadrupole_coupling_eQVzz/h_MHz": {"HSE06": 18.4, "DD-PBE0": 18.4, "r²SCAN": 16.1, "PBEsol": 17.3, "PBEsol on the mesh": 17.5}, "η_in_HSE06": 0.98}, {"nucleus": "⁷³Ge", "count": 2, "place_Å": "0.10 -0.10 -1.48", "from_the_nearest_atom_with_the_most_spin_Å": 3.65, "neighbours": "1 N at 1.80 Å and 4 O at 1.82 to 1.93 Å", "spin_on_each_atom": {"HSE06": 0.144, "DD-PBE0": 0.143, "r²SCAN": 0.135, "PBEsol": 0.118, "PBEsol on the mesh": 0.12}, "spin_in_its_sphere_in_HSE06": {"s": 0.019, "p": 0.029, "d": 0.011}, "isotropic_a_MHz": {"HSE06": -65.3, "DD-PBE0": -65.1, "r²SCAN": -71.2, "PBEsol": -71.1, "PBEsol on the mesh": -70.5}, "axial_b_MHz": {"HSE06": -3.97, "DD-PBE0": -3.97, "r²SCAN": -3.88, "PBEsol": -3.24, "PBEsol on the mesh": -3.32}, "principal_values_in_HSE06_MHz": [-73.2, -61.4, -61.3], "axis_of_b_in_HSE06": "0.64 -0.64 -0.42", "quadrupole_coupling_eQVzz/h_MHz": {"HSE06": 64.9, "DD-PBE0": 65.0, "r²SCAN": 60.8, "PBEsol": 59.1, "PBEsol on the mesh": 58.7}, "η_in_HSE06": 0.14}, {"nucleus": "⁷³Ge", "count": 1, "place_Å": "2.16 -2.16 0.00", "from_the_nearest_atom_with_the_most_spin_Å": 6.25, "neighbours": "1 N at 1.88 Å and 5 O at 1.90 to 1.98 Å", "spin_on_each_atom": {"HSE06": 0.025, "DD-PBE0": 0.025, "r²SCAN": 0.026, "PBEsol": 0.024, "PBEsol on the mesh": 0.025}, "spin_in_its_sphere_in_HSE06": {"s": 0.017, "p": 0.012, "d": 0.002}, "isotropic_a_MHz": {"HSE06": -62.0, "DD-PBE0": -61.8, "r²SCAN": -67.2, "PBEsol": -66.7, "PBEsol on the mesh": -72.7}, "axial_b_MHz": {"HSE06": -1.51, "DD-PBE0": -1.52, "r²SCAN": -1.51, "PBEsol": -1.23, "PBEsol on the mesh": -1.13}, "principal_values_in_HSE06_MHz": [-65.0, -60.5, -60.5], "axis_of_b_in_HSE06": "0.71 -0.71 0.00", "quadrupole_coupling_eQVzz/h_MHz": {"HSE06": -15.5, "DD-PBE0": -15.5, "r²SCAN": -14.1, "PBEsol": -13.3, "PBEsol on the mesh": -13.0}, "η_in_HSE06": 0.66}, {"nucleus": "¹⁷O", "count": 4, "place_Å": "-3.01 1.30 1.42", "from_the_nearest_atom_with_the_most_spin_Å": 1.87, "neighbours": "3 Ge at 1.87 to 1.93 Å", "spin_on_each_atom": {"HSE06": 0.042, "DD-PBE0": 0.043, "r²SCAN": 0.042, "PBEsol": 0.038, "PBEsol on the mesh": 0.039}, "spin_in_its_sphere_in_HSE06": {"s": 0.005, "p": 0.025}, "isotropic_a_MHz": {"HSE06": -43.1, "DD-PBE0": -43.1, "r²SCAN": -44.1, "PBEsol": -41.3, "PBEsol on the mesh": -42.4}, "core's_part_of_a_in_HSE06_MHz": 3.8, "axial_b_MHz": {"HSE06": -5.67, "DD-PBE0": -5.73, "r²SCAN": -5.88, "PBEsol": -4.9, "PBEsol on the mesh": -4.99}, "principal_values_in_HSE06_MHz": [-54.4, -37.5, -37.3], "axis_of_b_in_HSE06": "0.75 -0.08 -0.65", "quadrupole_coupling_eQVzz/h_MHz": {"HSE06": 7.73, "DD-PBE0": 7.72, "r²SCAN": 7.52, "PBEsol": 7.47, "PBEsol on the mesh": 7.45}, "η_in_HSE06": 0.11}, {"nucleus": "¹⁷O", "count": 2, "place_Å": "-0.81 0.81 2.87", "from_the_nearest_atom_with_the_most_spin_Å": 3.52, "neighbours": "3 Ge at 1.88 to 1.92 Å", "spin_on_each_atom": {"HSE06": 0.02, "DD-PBE0": 0.021, "r²SCAN": 0.019, "PBEsol": 0.02, "PBEsol on the mesh": 0.02}, "spin_in_its_sphere_in_HSE06": {"s": 0.003, "p": 0.012}, "isotropic_a_MHz": {"HSE06": -29.4, "DD-PBE0": -29.4, "r²SCAN": -29.4, "PBEsol": -30.7, "PBEsol on the mesh": -29.8}, "core's_part_of_a_in_HSE06_MHz": 1.57, "axial_b_MHz": {"HSE06": -2.67, "DD-PBE0": -2.72, "r²SCAN": -2.69, "PBEsol": -2.3, "PBEsol on the mesh": -2.48}, "principal_values_in_HSE06_MHz": [-34.8, -26.8, -26.7], "axis_of_b_in_HSE06": "-0.21 0.21 0.95", "quadrupole_coupling_eQVzz/h_MHz": {"HSE06": 8.56, "DD-PBE0": 8.55, "r²SCAN": 8.41, "PBEsol": 8.36, "PBEsol on the mesh": 8.33}, "η_in_HSE06": 0.09}, {"nucleus": "¹⁷O", "count": 4, "place_Å": "-1.38 -1.35 -1.45", "from_the_nearest_atom_with_the_most_spin_Å": 3.99, "neighbours": "3 Ge at 1.87 to 1.93 Å", "spin_on_each_atom": {"HSE06": 0.019, "DD-PBE0": 0.019, "r²SCAN": 0.018, "PBEsol": 0.018, "PBEsol on the mesh": 0.018}, "spin_in_its_sphere_in_HSE06": {"s": 0.003, "p": 0.008}, "isotropic_a_MHz": {"HSE06": -23.3, "DD-PBE0": -23.3, "r²SCAN": -23.7, "PBEsol": -25.1, "PBEsol on the mesh": -24.1}, "core's_part_of_a_in_HSE06_MHz": 0.94, "axial_b_MHz": {"HSE06": -1.92, "DD-PBE0": -1.95, "r²SCAN": -2.02, "PBEsol": -1.56, "PBEsol on the mesh": -1.74}, "principal_values_in_HSE06_MHz": [-27.1, -21.5, -21.3], "axis_of_b_in_HSE06": "0.10 0.96 0.27", "quadrupole_coupling_eQVzz/h_MHz": {"HSE06": 7.8, "DD-PBE0": 7.79, "r²SCAN": 7.62, "PBEsol": 7.55, "PBEsol on the mesh": 7.56}, "η_in_HSE06": 0.03}, {"nucleus": "⁷³Ge", "count": 4, "place_Å": "2.23 2.20 2.87", "from_the_nearest_atom_with_the_most_spin_Å": 5.33, "neighbours": "6 O at 1.87 to 1.92 Å", "spin_on_each_atom": {"HSE06": 0.003, "DD-PBE0": 0.003, "r²SCAN": 0.003, "PBEsol": 0.004, "PBEsol on the mesh": 0.004}, "spin_in_its_sphere_in_HSE06": {"s": 0.003, "p": 0.001}, "isotropic_a_MHz": {"HSE06": -10.0, "DD-PBE0": -9.93, "r²SCAN": -11.9, "PBEsol": -16.4, "PBEsol on the mesh": -14.8}, "axial_b_MHz": {"HSE06": -0.11, "DD-PBE0": -0.11, "r²SCAN": -0.1, "PBEsol": -0.08, "PBEsol on the mesh": -0.09}, "principal_values_in_HSE06_MHz": [-10.2, -9.92, -9.9], "axis_of_b_in_HSE06": "0.37 0.52 0.77", "quadrupole_coupling_eQVzz/h_MHz": {"HSE06": 18.9, "DD-PBE0": 18.9, "r²SCAN": 17.5, "PBEsol": 16.9, "PBEsol on the mesh": 17.1}, "η_in_HSE06": 0.72}], "agreement_between_methods": {"about": "Each is against HSE06. The overlap is 1 − Σ|s − s′|/Σ(|s| + |s′|) over all atoms, and is 1 where their spins are the same. The counts and the mean are over the shells above that have a principal value of 5 MHz or more in HSE06, and the mean is of the changes' sizes, in the principal value whose axis lies nearest to that of HSE06's largest. DD-PBE0 has nearly HSE06's share of exact exchange in this host, so their agreement is little test.", "DD-PBE0": {"overlap_of_the_atoms'_spins": 1.0, "shells_with_the_same_sign_of_a": "8 of 8", "same_strongest_shell": true, "mean_change_in_the_largest_principal_value_percent": 0}, "r²SCAN": {"overlap_of_the_atoms'_spins": 0.97, "shells_with_the_same_sign_of_a": "8 of 8", "same_strongest_shell": true, "mean_change_in_the_largest_principal_value_percent": 6}, "PBEsol": {"overlap_of_the_atoms'_spins": 0.88, "shells_with_the_same_sign_of_a": "8 of 8", "same_strongest_shell": true, "mean_change_in_the_largest_principal_value_percent": 12}}, "host_crystal": {"space_group": "P4_2/mnm", "primitive_cell_Å": ["0.0000 0.0000 2.8701", "4.4116 0.0000 0.0000", "0.0000 4.4116 0.0000"], "supercell_matrix": [[3, 0, 2], [-3, 2, 0], [-3, 0, 2]], "nearest_image_Å": 12.3}, "run_times": ["a rough start in PBEsol or PBEsol+U, an HSE06 relaxation, and the couplings in HSE06 and then in the three other methods, and in PBEsol on a mesh, in VASP (143 atoms): 8,719 s on 16 vCPUs (AMD EPYC)."]}